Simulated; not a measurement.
{"subject": "A step of wet etching: the Hf–N bond of Hf(OH)₃–NHHf(OH)₃, attacked in water by H₃O⁺ (hydrolysis), with 3 further water molecules", "context": "The cluster is a free molecule that stands for one site of the oxidised surface of a nitride of Hf, with no lattice to hold it. A metal starts with at most four neighbours here, fewer than it has in many solids, and so may react far more easily than its film. Its levels include its uptake of water, which is taken to be fast, so they aren't like for like with a nonmetal's. It can take up only the case's own few waters, which it shares with any second metal, so it may still have too few. The etchant is met in acid baths. Clusters and etchants are crossed systematically, so this needn't be a workable etch, and one step's rate isn't a film's etch rate.", "cluster_smiles": "[OH][Hf]([OH])([OH])[NH:2][Hf:1]([OH])([OH])[OH]", "etchant_smiles": "[OH3+:3]", "numbered_atoms": "1 is the centre, 2 leaves it, and 3 or an atom like it attacks. Protons on N, O, S and halogens are free to move, so the names are of the starting forms.", "total_charge": 1, "method": {"search": "A learned potential (OrbMol-v2), with a correction for the solvent that we fitted to DFT, searched at random for the complexes, intermediates and saddles, with protons passing directly or by way of the other molecules. It kept only paths on which the named etchant breaks the named bond, though a water may bind the centre too, and which leave the cluster's other bonds whole. So an attack by another of the molecules, on another bond or on a capping group may be faster. It also left out structures with a further bridge to a metal, which can be much lower. Most of that search ran on a quicker network that we taught to copy the potential, which then refined the lowest. A second search tried more of the waters on each metal, and other ways of sharing them and their protons, at the minima and saddles of the likelier paths, and a third did so again at those that then seemed to decide the barrier. DFT converged those that seemed clearly lower, and ωB97M-V chose among them. B3LYP-D4 binds each of a metal's ligands about 10 kJ/mol more weakly than ωB97M-V. That, and its liking for H₃O⁺, were then allowed for in choosing those forms, the paths and the side wells. All structures are closed shells, so no path by way of radicals, or of the solid's own electrons and holes, was searched.", "structures_and_vibrations": "B3LYP-D4 in PySCF, in a C-PCM continuum of water with SMD's radii (but at least 2 Å for metals), then converged the lowest candidates, followed each saddle downhill to both its ends by relaxations in short steps, and gave the vibrations, by differences of its forces. Its basis is def2-SVP on H to F, and def2-TZVP on heavier atoms without the main groups' f functions, with diffuse functions on N, chalcogens and halogens. Every structure, vibration and energy here is from DFT or beyond. ", "energies": "Final energies are single points by PySCF, in the def2-TZVPD basis with density fitting, in SMD's continuum of water at 25 °C, with SMD18's radii for Br and I and at least 2 Å for each metal. Elements past Kr have def2's scalar-relativistic core potentials, and there is no other relativity, no spin–orbit coupling and no counterpoise correction. The second continuum is C-PCM, with 1.2 times the van der Waals radii (1.32 Å for H, and at least 2.4 Å for metals) and no surface tensions. The values in a vacuum are on the same structures. There most ions with two or more negative charges don't bind their last electrons, which only the basis holds in. CCSD(T) is a composite estimate of its basis limit in a vacuum, with ωB97M-V's solvation energy added: Hartree–Fock in quadruple zeta, MP2's correlation extrapolated from triple and quadruple zeta (both by PySCF), and Psi4's DLPNO-CCSD(T) less its local MP2 in triple zeta, with its normal cut-offs, but for a tight one on pairs and looser ones on triples. The bases are jun-cc-pV(n+d)Z for H, B to F and Al to Cl, cc-pwCVnZ for the d block, and aug-cc-pwCVnZ less its highest diffuse shell for the heavier p block, with core potentials from Cu on. The d block's outer cores and the heavier p block's d shells are correlated, and other cores are frozen. On 14 small reactions of ours, the local approximation was 0.014 eV (0.6% of their mean size) from canonical CCSD(T) on average, and at most 0.04 eV (3%), and bound every complex a little too weakly.", "charges_and_bond_orders": "Charges, Wiberg's bond orders (both in intrinsic atomic orbitals) and frontier levels are ωB97M-V's in SMD. Atoms are numbered by their lines in that point's own structure, and angles are in degrees.", "free_energies": "A free energy adds to each method's energy the zero-point and thermal terms of a rigid rotor and harmonic oscillator, with Grimme's free-rotor entropy for soft modes, at 1 mol/L. Each state is the lowest arrangement that was found for it, with no symmetry number or entropy of conformers, so values are for one bond. Changes of conformer and of hydrogen bonds, the moves of protons away from an intermediate's centre or within the reactants' and products' complexes, and a metal's uptake of water are all taken to be fast.", "barriers_and_rates": "The barrier is the largest rise in free energy along the path, from the separate reactants, their complex, or any intermediate that is reached before that rise's top. B3LYP-D4, with estimated thermal terms, judges which minima off the path are so reached. But where such a minimum seemed deep enough to raise the barrier, and its way in lay within about 30 kJ/mol of that top, ωB97M-V at 25 °C settles it for all methods. Every method's barrier is along the path that is lowest by ωB97M-V, which needn't be its own lowest. Rates are Eyring's, with no tunnelling or recrossing. The continuum is that of pure water at 25 °C at every temperature, which is a rough stand-in for a hot or concentrated bath, and its own entropy is counted in the energy. Bringing molecules together costs a gas's entropy here, so a barrier from the separate reactants probably grows too fast with temperature, by roughly 15 kJ/mol in 100 K, and these rates give no reliable activation energy."}, "known_errors": "These calculations missed their check against measurements, in every method. On 31 measured rates of molecules in water, ωB97M-V's barriers are 13 kJ/mol (17%) off on average, which is over a hundredfold in rate. It orders 49 of 53 clearly different pairs of molecules' rates rightly, but its differences are about as far off as the measured ones are large. Against 19 etch rates of Si, Ge and their compounds, each taken as one site's barrier, it's 27 kJ/mol (30%) off, and orders only 16 of 21 clear pairs rightly, so it doesn't predict selectivities. Its 22 activation energies are 30 kJ/mol (51%) too low on average. No molecule tested an oxidation, fluoride's attack on Si, or any bond of Si or Ge but Si–O, and nothing tested HfO₂, ZrO₂, a low-k film or any III–V compound but AlN. For metals, ωB97M-V's barriers are 15 kJ/mol (29%) too low on average for eight exchanges on dissolved Al and Ga. Against nine etch rates of metals' oxides they are 44 (54%) too low, and order only 8 of 14 clear pairs rightly. Water's own path also runs in such a bath, so a barrier above water's doesn't mean that this etchant slows the step. In our own tests, three new searches in place of the one, with an earlier and less thorough way of following them up, moved 102 barriers by 4 kJ/mol (6%) on average, 13 of them by over 10, and by at most 26. Converging and vibrating the structures again in a triple-zeta basis on every atom moved 21 smaller cases' barriers by 1.2 kJ/mol (1.4%) on average, and by at most 4. The forces leave out the grid's response. Adding it, on a finer grid, moved 34 structures' free energies by 0.3 kJ/mol on average (0.4% of a typical barrier), and by at most 3.", "separate_reactants": {"about": "The zero of every level is the cluster alone at 1 mol/L, and the etchant together with its waters at 1 mol/L, each in the continuum. Its metal has taken up no more water there, so the other levels include any that it then binds.", "cluster": {"centre": "Hf6", "centre's_charge": 1.81, "centre's_neighbours": [{"atoms": "Hf6–N5", "group": "NH(Hf), which leaves", "length_ang": 2.059, "bond_order": 0.9, "charge": -1.08, "hydrogen_bonds_accepted": 0}, {"atoms": "Hf6–O7", "group": "OH", "length_ang": 1.986, "bond_order": 0.88, "charge": -0.89, "hydrogen_bonds_accepted": 0, "angle_from_the_leaving_atom": 102}, {"atoms": "Hf6–O8", "group": "OH", "length_ang": 2.0, "bond_order": 0.86, "charge": -0.87, "hydrogen_bonds_accepted": 0, "angle_from_the_leaving_atom": 110}, {"atoms": "Hf6–O9", "group": "OH", "length_ang": 2.008, "bond_order": 0.83, "charge": -0.89, "hydrogen_bonds_accepted": 0, "angle_from_the_leaving_atom": 111}], "highest_filled_eV": -9.522, "lowest_empty_eV": 0.523}, "etchant_with_its_waters": {"molecules": "H₃O⁺ + 3 H₂O", "highest_filled_eV": -12.24, "imaginary_modes_counted_as_real_per_cm": ["30i"]}}, "mechanism": "hydrolysis, in which the metal's uptake of water isn't counted as a step of its own", "lowest_path_found": [{"point": "the reactants' complex", "molecules": "Hf₂H₁₆NO₁₀⁺", "free_energy_at_25_C_kJ_per_mol": {"ωB97M-V": -197.4, "PBE0-D3(BJ)": -164.5, "r²SCAN-D4": -184.3, "LC-ωPBE-D3(BJ)": -196.7, "ωB97M-V in C-PCM": -238.8}, "energy_without_thermal_terms_by_ωB97M-V_kJ_per_mol": -280.9, "centre": "Hf6", "centre's_charge": 1.72, "centre's_neighbours": [{"atoms": "Hf6–N5", "group": "NH₂(Hf), which leaves", "length_ang": 2.251, "bond_order": 0.52, "charge": -0.95, "hydrogen_bonds_accepted": 0}, {"atoms": "Hf6–O7", "group": "OH₂", "length_ang": 2.305, "bond_order": 0.33, "charge": -0.68, "hydrogen_bonds_accepted": 0, "angle_from_the_leaving_atom": 169}, {"atoms": "Hf6–O8", "group": "OH", "length_ang": 2.066, "bond_order": 0.67, "charge": -0.85, "hydrogen_bonds_accepted": 1, "angle_from_the_leaving_atom": 95}, {"atoms": "Hf6–O11", "group": "OH", "length_ang": 2.005, "bond_order": 0.87, "charge": -0.85, "hydrogen_bonds_accepted": 0, "angle_from_the_leaving_atom": 100}, {"atoms": "Hf6–O12", "group": "OH₂", "length_ang": 2.289, "bond_order": 0.34, "charge": -0.72, "hydrogen_bonds_accepted": 0, "angle_from_the_leaving_atom": 84}, {"atoms": "Hf6–O13", "group": "OH", "length_ang": 2.001, "bond_order": 0.88, "charge": -0.85, "hydrogen_bonds_accepted": 0, "angle_from_the_leaving_atom": 93}]}, {"point": "saddle 1", "what": "Between the two ends of its descents, Hf6–N5 breaks.", "unstable_mode_per_cm": "29i", "that_mode_mostly_changes": ["N5–Hf6"], "free_energy_at_25_C_kJ_per_mol": {"ωB97M-V": -142.5, "PBE0-D3(BJ)": -114.4, "r²SCAN-D4": -133.3, "LC-ωPBE-D3(BJ)": -139.4, "ωB97M-V in C-PCM": -169.6}, "energy_without_thermal_terms_by_ωB97M-V_kJ_per_mol": -219.4, "centre": "Hf6", "centre's_charge": 1.8, "centre's_neighbours": [{"atoms": "Hf6–N5", "group": "NH₂(Hf), which leaves", "length_ang": 3.537, "bond_order": 0.04, "charge": -0.96, "hydrogen_bonds_accepted": 0}, {"atoms": "Hf6–O7", "group": "OH", "length_ang": 1.982, "bond_order": 0.91, "charge": -0.84, "hydrogen_bonds_accepted": 0, "angle_from_the_leaving_atom": 168}, {"atoms": "Hf6–O8", "group": "OH", "length_ang": 2.048, "bond_order": 0.71, "charge": -0.83, "hydrogen_bonds_accepted": 1, "angle_from_the_leaving_atom": 90}, {"atoms": "Hf6–O11", "group": "OH₂", "length_ang": 2.304, "bond_order": 0.32, "charge": -0.69, "hydrogen_bonds_accepted": 0, "angle_from_the_leaving_atom": 74}, {"atoms": "Hf6–O12", "group": "OH", "length_ang": 1.994, "bond_order": 0.86, "charge": -0.87, "hydrogen_bonds_accepted": 0, "angle_from_the_leaving_atom": 70}, {"atoms": "Hf6–O13", "group": "OH", "length_ang": 2.059, "bond_order": 0.68, "charge": -0.84, "hydrogen_bonds_accepted": 1, "angle_from_the_leaving_atom": 68}]}, {"point": "the products' complex", "molecules": "HfH₉O₆⁺ + HfH₇NO₄", "free_energy_at_25_C_kJ_per_mol": {"ωB97M-V": -241.9, "PBE0-D3(BJ)": -218.4, "r²SCAN-D4": -237.0, "LC-ωPBE-D3(BJ)": -245.7, "ωB97M-V in C-PCM": -273.1}, "energy_without_thermal_terms_by_ωB97M-V_kJ_per_mol": -323.3, "centre": "Hf6", "centre's_charge": 1.72, "centre's_neighbours": [{"atoms": "Hf6–N5", "group": "NH₃(Hf), which leaves", "length_ang": 6.429, "bond_order": 0, "charge": -0.8, "hydrogen_bonds_accepted": 0}, {"atoms": "Hf6–O7", "group": "OH", "length_ang": 2.011, "bond_order": 0.84, "charge": -0.87, "hydrogen_bonds_accepted": 0}, {"atoms": "Hf6–O8", "group": "OH", "length_ang": 2.009, "bond_order": 0.85, "charge": -0.87, "hydrogen_bonds_accepted": 0}, {"atoms": "Hf6–O9", "group": "OH₂", "length_ang": 2.244, "bond_order": 0.38, "charge": -0.72, "hydrogen_bonds_accepted": 0}, {"atoms": "Hf6–O11", "group": "OH₂", "length_ang": 2.256, "bond_order": 0.36, "charge": -0.71, "hydrogen_bonds_accepted": 0}, {"atoms": "Hf6–O12", "group": "OH₂", "length_ang": 2.252, "bond_order": 0.37, "charge": -0.71, "hydrogen_bonds_accepted": 0}, {"atoms": "Hf6–O13", "group": "OH", "length_ang": 2.009, "bond_order": 0.85, "charge": -0.87, "hydrogen_bonds_accepted": 0}]}], "barrier": {"at_25_C_kJ_per_mol": {"ωB97M-V": 54.9, "PBE0-D3(BJ)": 50.1, "r²SCAN-D4": 51.1, "LC-ωPBE-D3(BJ)": 57.2, "ωB97M-V in C-PCM": 69.2}, "range_over_the_methods_kJ_per_mol": 19.1, "that_range_as_percent_of_ωB97M-V's_barrier": 35, "by_ωB97M-V_it_runs": "from the reactants' complex to saddle 1", "its_parts_by_ωB97M-V_kJ_per_mol": {"energy_in_a_vacuum": 85.0, "the_continuum": -23.4, "zero_point_energy": -5.7, "thermal_enthalpy": -0.1, "minus_T_times_entropy": -0.8}, "the_same_rise_by_the_structures'_B3LYP-D4_kJ_per_mol": 44.4}, "rates": [{"celsius": 25, "barrier_by_ωB97M-V_kJ_per_mol": 54.9, "log10_of_the_rate_per_second_with_1_mol_per_L_of_etchant": {"ωB97M-V": 3.2, "PBE0-D3(BJ)": 4.0, "r²SCAN-D4": 3.8, "LC-ωPBE-D3(BJ)": 2.8, "ωB97M-V in C-PCM": 0.7}}, {"celsius": 80, "barrier_by_ωB97M-V_kJ_per_mol": 54.8, "log10_of_the_rate_per_second_with_1_mol_per_L_of_etchant": {"ωB97M-V": 4.8, "PBE0-D3(BJ)": 5.5, "r²SCAN-D4": 5.3, "LC-ωPBE-D3(BJ)": 4.4, "ωB97M-V in C-PCM": 2.6}}, {"celsius": 160, "barrier_by_ωB97M-V_kJ_per_mol": 54.7, "log10_of_the_rate_per_second_with_1_mol_per_L_of_etchant": {"ωB97M-V": 6.4, "PBE0-D3(BJ)": 7.0, "r²SCAN-D4": 6.8, "LC-ωPBE-D3(BJ)": 6.1, "ωB97M-V in C-PCM": 4.6}}], "net_reaction": {"about": "That bond's reaction with the neutral reagent, between separate molecules in the continuum with no explicit water, each at 1 mol/L but for water, which is pure. Against eight measured equilibria, ωB97M-V's net reactions are 28 kJ/mol (109%) too favourable for the four in which HF replaces a borate's OH, and 6 (47%) off on average for the rest.", "smiles": "O + [OH][Hf]([OH])([OH])[NH][Hf]([OH])([OH])[OH] >> [NH2][Hf]([OH])([OH])[OH] + [OH][Hf]([OH])([OH])[OH]", "free_energy_at_25_C_kJ_per_mol": {"ωB97M-V": -64.7, "PBE0-D3(BJ)": -59.8, "r²SCAN-D4": -63.0, "LC-ωPBE-D3(BJ)": -66.5, "CCSD(T)": -59.2, "ωB97M-V in C-PCM": -67.6}, "energy_without_thermal_terms_by_ωB97M-V_kJ_per_mol": -34.8}, "starts_in_the_search": 12053, "doubts": ["Some of these results are doubtful; see the notes after them."], "series": ["M(OH)₃–NHM(OH)₃, in which what changes is the element M", "Hf(OH)₃–NHHf(OH)₃ with each etchant"], "structures_ang": {"the separate cluster": ["O 2.232 0.226 0.651", "Hf 1.220 0.560 -1.059", "O 1.689 -0.784 -2.447", "O 1.539 2.410 -1.740", "N -0.755 0.407 -0.520", "Hf -1.513 -0.475 1.179", "O 0.118 -0.719 2.287", "O -2.917 0.690 1.996", "O -2.389 -2.227 0.737", "H 3.111 -0.177 0.692", "H 1.105 -1.421 -2.881", "H 1.781 2.649 -2.646", "H -1.417 0.943 -1.093", "H 0.967 -0.441 1.878", "H -2.789 1.306 2.732", "H -1.982 -2.946 0.234"], "the reactants' complex": ["O 0.988 1.717 2.950", "Hf 0.793 0.038 1.873", "O 1.359 -1.532 0.654", "O -0.187 -1.041 3.242", "N -1.095 0.553 0.762", "Hf -1.416 0.260 -1.446", "O -1.488 -0.379 -3.660", "O 0.547 0.615 -1.980", "O 2.920 -0.337 2.677", "O 1.789 1.247 0.204", "O -3.195 -0.665 -1.405", "O -0.573 -1.829 -1.043", "O -2.095 2.125 -1.698", "H 1.658 2.410 3.006", "H 0.217 -1.815 -0.404", "H -0.501 -1.952 3.173", "H -1.281 1.546 0.947", "H -2.352 -0.463 -4.096", "H 1.088 0.024 -2.522", "H 3.168 0.045 3.535", "H -1.855 0.055 1.238", "H 1.788 2.211 0.309", "H 1.386 1.049 -0.708", "H -3.511 -1.531 -1.689", "H -0.891 0.045 -4.298", "H -1.581 2.939 -1.783", "H -1.198 -2.490 -0.707", "H 2.220 -1.613 0.221", "H 3.298 -1.231 2.649"], "saddle 1": ["O -2.841 -0.752 2.525", "Hf -0.948 -0.530 1.843", "O -0.099 -2.033 2.850", "O -1.357 1.300 0.616", "N -0.974 -1.454 -0.005", "Hf 1.215 0.403 -2.072", "O 2.200 1.309 -3.534", "O 1.971 1.352 -0.423", "O 1.138 0.376 1.813", "O -0.995 1.098 3.528", "O -0.081 -0.879 -3.481", "O 2.038 -1.359 -1.631", "O -0.591 1.361 -1.832", "H -3.524 -1.210 2.018", "H 0.830 -2.289 2.914", "H -1.312 2.183 1.013", "H -1.395 -1.096 -0.862", "H 3.044 0.999 -3.893", "H 1.956 2.319 -0.376", "H 1.850 -0.164 2.188", "H -0.639 -2.400 -0.185", "H -0.160 1.371 3.940", "H -1.640 0.996 4.247", "H 0.345 -1.599 -3.975", "H -0.705 -0.455 -4.093", "H -1.357 1.174 -2.394", "H 1.606 -2.165 -1.317", "H -1.062 1.374 -0.361", "H 1.488 0.773 0.942"], "the products' complex": ["O 0.431 0.204 2.287", "Hf -1.107 1.271 1.447", "O -1.660 2.268 3.079", "O 0.041 2.145 0.051", "N -3.000 2.315 0.459", "Hf 1.733 -1.629 -1.378", "O 1.079 -2.052 -3.232", "O 2.217 -3.502 -0.836", "O 2.170 -0.616 0.576", "O -1.941 -0.412 0.672", "O 0.697 0.342 -1.737", "O -0.190 -2.068 -0.292", "O 3.584 -1.028 -1.878", "H 0.377 -0.320 3.098", "H -2.544 2.500 3.394", "H 0.419 3.034 0.026", "H -3.881 2.040 0.905", "H 0.720 -1.434 -3.882", "H 1.622 -4.187 -0.503", "H 2.916 0.000 0.626", "H -2.950 3.336 0.532", "H -0.216 -2.844 0.288", "H -2.831 -0.496 0.301", "H 0.494 1.062 -1.064", "H 0.042 0.418 -2.448", "H -3.100 2.100 -0.538", "H -0.882 -1.415 0.056", "H 4.277 -0.716 -1.281", "H 1.482 -0.317 1.269"]}, "notes_on_the_results": {"doubts": ["For saddle 1: the surface is so flat that the vibrations don't confirm it as a saddle."]}, "run_times": ["search by a learned potential (OrbMol-v2) plus a model of solvation (29 atoms): 804 s on 32 vCPUs (AMD EPYC).", "convergence of saddles, with the descents to their ends, by B3LYP-D4 in C-PCM water, in PySCF, 2 runs (29 atoms): 466 to 847 s each on 16 vCPUs (AMD EPYC, Intel Xeon).", "relaxation of the lowest candidates by B3LYP-D4 in C-PCM water, in PySCF, 3 runs (29 atoms): 537 to 919 s each on 16 vCPUs (AMD EPYC, Intel Xeon).", "search by a learned potential (OrbMol-v2) plus a model of solvation, 7 runs (10 to 29 atoms): 53 to 945 s each on 16 vCPUs (AMD EPYC, Intel Xeon).", "vibrations by B3LYP-D4 in C-PCM water, in PySCF, 4 runs (29 atoms): 867 to 1,336 s each on 32 vCPUs (AMD EPYC, Intel Xeon).", "def2-TZVPD single points in PySCF, in four functionals in SMD water, and in ωB97M-V also in C-PCM and a vacuum, 5 runs (29 atoms): 887 to 996 s each on 8 vCPUs (Intel Xeon).", "relaxation of the lowest candidates by B3LYP-D4 in C-PCM water, in PySCF (16 atoms): 346 s on 8 vCPUs (AMD EPYC).", "vibrations by B3LYP-D4 in C-PCM water, in PySCF (16 atoms): 328 s on 16 vCPUs (AMD EPYC).", "relaxation of the lowest candidates by B3LYP-D4 in C-PCM water, in PySCF, 5 runs (3 to 13 atoms): 17 to 279 s each on 4 vCPUs (AMD EPYC).", "vibrations by B3LYP-D4 in C-PCM water, in PySCF, 5 runs (3 to 13 atoms): 7 to 259 s each on 4 vCPUs (AMD EPYC, Intel Xeon).", "search by a learned potential (OrbMol-v2) plus a model of solvation, 3 runs (3 to 10 atoms): 10 to 290 s each on 4 vCPUs (AMD EPYC).", "def2-TZVPD single points in PySCF, in four functionals in SMD water, and in ωB97M-V also in C-PCM and a vacuum, 6 runs (3 to 16 atoms): 18 to 563 s each on 4 vCPUs (AMD EPYC)."]}